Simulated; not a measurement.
{"capacitor": "A film of wurtzite AlN (0001), 8 cation planes thick, at the polar bulk's lattice, between W(111) electrodes", "model": "It's a periodic stack at 0 K, which starts as one domain with abrupt, coherent interfaces, though the search may move their outermost anions. One slab of the electrode joins the film's top to the next image's bottom, which shorts the capacitor. The cell's area is 74.9 Å², each plane has 9 of the film's cations, and the electrodes are strained onto it. Unless a change is named, the film starts stoichiometric, in whole bilayers. Polarisation is counted from the flat, layered form's, so it points to the metal-polar face.", "method": "Plane-wave PAW DFT in VASP 6.6.1 at 520 eV, with 2 irreducible k-points, Gaussian smearing of 0.15 eV and no spin. For each face the learned potential PET-MAD proposed structures, from a basin-hopping search of the registry and the outermost atoms' places, at one orientation of the electrode. Where it found several low ones, they were ranked by three DFT steps each, in a film of 6 cation planes whose middle was held as in the bulk. The whole stack's atoms and its third cell vector were then relaxed in r²SCAN+rVV10, with PET-MAD proposing the steps. Every other method is a single point on that structure. A barrier is the distance from the Fermi level to the film's band edge, extrapolated to its outermost cations along the straight line of the electrostatic potential at its middle's atoms, whose slope is the field. In a polar (001) fluorite that line is fitted with a tail from each face, which falls to 31% a plane, so its field is the one that the middle would have without the faces' distortions. r²SCAN+rVV10's edges are those of a crystal that repeats the film's middle, on a Γ-centred mesh and without spin–orbit coupling. Each other method's edges are those, moved by its difference from r²SCAN+rVV10 in the bulk. r²SCAN+rVV10, PBEsol, LDA and RPBE, whose gaps are too small, are each self-consistent in the whole stack, as is TASK, whose gap is wider. The values with HSE06's edges keep r²SCAN+rVV10's potential and Fermi level in the stack. The polarisation is the Berry phase of the crystal that repeats the middle, and the displacement field adds the electrons' response to the film's field, by PBEsol's optical permittivity. A layer's offset is null where it lacks a fifth or more of the bulk's anions. A contact is a pair within 1.2 times the sum of its covalent radii, and isn't a bond where anions lie between two metals.", "known_errors": "These ideal interfaces miss our marks against measured ones, which are rough, oxidised and full of defects. Our 52 barriers with HSE06's edges are a mean of 0.6 eV (28%) off, counting three that we couldn't calculate as wholly wrong, and their changes between electrodes 0.47 eV (94%), with 71% of signs right. In GaN the Fermi level always came out too near the valence band, by up to 1.2 eV. In our own tests, HSE06 in the whole stack differed from its edges alone by a mean of 0.15 eV, and by up to 0.7 (25%). An electrode twice as thick moved two stacks' barriers by up to 0.07 eV (3%), and Quantum ESPRESSO matched VASP's PBEsol barriers to a mean of 0.01 eV (under 1%). The barriers' changes on switching also miss our mark. Eight are a mean of 0.7 eV (130%) from measured ones, which is worse than guessing no change. SrRuO₃'s screening length on BaTiO₃ is 2.1 and 3.4 times two measured ones. An electrode twice as thick moved two stacks' changes by 0.05 eV (14 and 10%). Faces of nearly the same energy can have very different barriers, and the search can miss a lower one. Between HfO₂, Hf₀.₅Zr₀.₅O₂ and ZrO₂ on one electrode, beyond the usual shift between those films, 30% of the barriers differed by over 0.25 eV (14% of their mean), and the worst by 2.5 eV, which can reverse the change on switching. So such a difference may come from the face that was found, and not from the film or electrode.", "numerical_checks": "The relaxation took 11 DFT points, and left a largest force of 0.027 eV/Å. A single point with spin ended with no moment over 0.05 µB. A finer k-mesh moves PBEsol's barriers by up to 0.016 eV (0.4% of its gap), and the voltage across the film from -0.192 to -0.209 V (by 9%).", "the_film's_bulk": {"lattice": "stress-free", "atoms_in_its_cell": 4, "that_cell's_r²SCAN+rVV10_edges_A": [3.101, 3.101, 4.968], "angles_deg": [90.0, 90.0, 120.0], "gaps_eV": {"r²SCAN+rVV10": 4.93, "PBEsol": 4.22, "LDA": 4.32, "RPBE": 4.34, "TASK": 6.01, "HSE06": 5.67}, "the_polar_phase's_r²SCAN+rVV10_polarisation_across_the_film_uC_per_cm2": 135.2, "its_PBEsol_optical_permittivity": 4.7}, "the_electrodes": {"crystal": "bcc W", "face": "W(111)", "r²SCAN+rVV10_bulk_a_b_c_A": [3.153, 3.153, 3.153], "principal_strains_to_fit_the_film_percent": [4.3, 4.3], "atomic_planes": 9, "atoms_in_its_first_plane": {"W": 4}}, "on_switching": {"about": "The downward state is the upward one inverted. Each polarity has its own lowest interfaces, so these include any change in their bonding or registry, which a real electrode may not follow. The effective screening length is ε₀ times the barrier's change over the displacement field's, and is negative where that bonding outweighs the imperfect screening.", "either_electrode": {"electron_barrier_with_the_polarisation_pointing_away_less_towards_it_eV": {"r²SCAN+rVV10": 0.24, "PBEsol": 0.19, "LDA": 0.21, "RPBE": 0.19, "TASK": 0.29, "the_methods_agree_in_sign": "yes", "PBEsol_on_a_finer_k-mesh": 0.21}, "r²SCAN+rVV10_effective_screening_length_A": 0.008}}, "polarised_upwards": {"outcome": "It stays polar, with 99% of the bulk's polarisation across its middle.", "between_the_outermost_cation_planes_A": 17.42, "barriers_at_the_bottom_and_top_eV": {"HSE06's edges on r²SCAN+rVV10's line-up": {"for_electrons": [2.87, 2.63], "for_holes": [2.79, 3.03]}, "r²SCAN+rVV10": {"for_electrons": [2.78, 2.54], "for_holes": [2.15, 2.39]}, "PBEsol": {"for_electrons": [2.28, 2.09], "for_holes": [1.93, 2.12]}, "LDA": {"for_electrons": [2.38, 2.17], "for_holes": [1.94, 2.14]}, "RPBE": {"for_electrons": [2.36, 2.18], "for_holes": [1.97, 2.16]}, "TASK": {"for_electrons": [3.6, 3.31], "for_holes": [2.4, 2.69]}, "PBEsol_on_a_finer_k-mesh": {"for_electrons": [2.3, 2.09], "for_holes": [1.92, 2.13]}}, "upward_field_in_the_film_MV_per_cm": {"r²SCAN+rVV10": -1.4, "PBEsol": -1.1, "LDA": -1.2, "RPBE": -1.1, "TASK": -1.7}, "r²SCAN+rVV10_in_the_middle": {"upward_polarisation_of_its_structure_at_no_field_uC_per_cm2": 134.4, "upward_displacement_field_uC_per_cm2": 133.9, "strain_across_the_film_percent": -0.1}, "r²SCAN+rVV10_cation_planes_from_the_bottom": {"height_A": [0.0, 2.48, 4.96, 7.44, 9.92, 12.41, 14.89, 17.42], "cations'_offset_above_their_layer's_anions_A": [0.58, 0.58, 0.58, 0.58, 0.58, 0.58, 0.58, 0.63], "that_offset_in_the_bulk_A": [0.59, 0.59, 0.59, 0.59, 0.59, 0.59, 0.59, 0.59], "states_at_the_Fermi_level_per_eV_and_cation": [0.0058, 0.0006, 7.1e-05, 1.6e-05, 8.4e-05, 0.00065, 0.0046, 0.027], "cations'_mean_Bader_charge_e": [2.39, 2.4, 2.4, 2.4, 2.4, 2.4, 2.4, 2.19]}, "r²SCAN+rVV10_interfaces": {"bottom": {"outermost_cations_to_the_electrode's_first_plane_A": 2.36, "that_plane's_buckling_A": 0.22, "outermost_non-metals'_heights_beyond_those_cations_A": {"N": [0.5, 0.53, 0.53, 0.53, 0.54, 0.55, 0.65, 0.68, 0.69]}, "contacts_from_the_film_to_the_electrode": [{"pair": "N–W", "per_nm2": 14.7, "shortest_and_mean_A": [1.97, 2.37]}, {"pair": "Al–W", "per_nm2": 17.3, "shortest_and_mean_A": [2.56, 3.03]}], "Bader_charge_of_the_electrode's_nearer_half_e_per_nm2": 3.85, "outermost_non-metals'_mean_Bader_charges_e": {"N": -2.16}, "search": "PET-MAD relaxed 192 structures, and DFT tried 3. In J/m² over the chosen one they had 0.01, 0.00, 0.00 in r²SCAN+rVV10, roughly, and -0.13, -0.02, 0.00 on PET-MAD."}, "top": {"outermost_cations_to_the_electrode's_first_plane_A": 2.15, "that_plane's_buckling_A": 0.26, "outermost_non-metals'_heights_beyond_those_cations_A": {"N": [-0.8, -0.78, -0.75, -0.63, -0.62, -0.61, -0.54, -0.49, -0.42]}, "contacts_from_the_film_to_the_electrode": [{"pair": "N–W", "per_nm2": 2.7, "shortest_and_mean_A": [2.56, 2.66]}, {"pair": "Al–W", "per_nm2": 26.7, "shortest_and_mean_A": [2.61, 2.97]}], "Bader_charge_of_the_electrode's_nearer_half_e_per_nm2": -4.4, "outermost_non-metals'_mean_Bader_charges_e": {"N": -2.38}, "search": "PET-MAD relaxed 192 structures, and DFT tried 4. In J/m² over the chosen one they had 0.00, 0.08, 0.03, 0.05 in r²SCAN+rVV10, roughly, and 0.00, 0.05, 0.07, 0.12 on PET-MAD."}}, "r²SCAN+rVV10_structure": {"formula": "Al72N72W36", "cell_A": [[9.302, 0.0, 0.0], [-4.651, 8.056, 0.0], [3.857, -2.772, 28.491]], "only_these_atoms_are_printed": "those from 0.7 Å inside the outermost cations' planes to 3.7 Å outside", "atoms_x_y_z_A": "W 4.63 5.05 -3.24; W -0.07 4.89 -3.03; W 7.02 1.04 -3.02; W 2.20 1.02 -2.99; W 2.47 3.74 -2.44; W 6.74 3.73 -2.44; W 4.61 7.74 -2.36; W -0.02 7.54 -2.22; N 7.81 0.98 -0.69; N 1.52 0.99 -0.68; N 0.03 3.80 -0.65; N 4.66 6.48 -0.55; N 3.06 3.73 -0.54; N -1.45 6.49 -0.53; N 1.48 6.49 -0.53; N 6.27 3.73 -0.53; N 4.66 0.97 -0.50; Al 4.66 2.79 -0.09; Al -3.04 5.62 -0.08; Al 3.07 5.61 -0.07; Al -1.43 2.78 -0.04; Al 1.47 2.78 -0.01; Al 3.08 0.17 0.05; Al 0.02 5.54 0.05; Al 6.25 0.17 0.05; Al 0.01 0.17 0.16; N -0.01 5.51 16.79; N 3.13 5.52 16.80; N 6.22 0.18 16.82; N 0.02 0.17 16.89; N 3.11 0.16 16.93; N 1.56 2.87 17.01; Al 6.21 3.73 17.15; Al -1.61 6.34 17.34; Al 4.73 6.36 17.36; Al -0.13 3.74 17.43; Al 7.74 1.14 17.43; Al 4.71 1.14 17.45; Al 3.24 3.75 17.45; Al 1.55 6.42 17.50; Al 1.55 1.02 17.72; W 1.52 3.50 19.49; W -0.80 7.59 19.51; W 3.78 7.57 19.56; W 6.16 3.58 19.75; W -0.79 2.19 20.07; W -3.16 6.30 20.10; W 3.81 2.22 20.13; W 1.50 6.22 20.24; W 1.48 0.87 20.88; W -0.88 4.88 20.89; W 6.16 0.96 20.90; W 3.87 4.87 20.95"}}, "run_times": ["r²SCAN+rVV10 relaxation of the film's bulk crystal in VASP (4 atoms): 126 s on 32 vCPUs (AMD EPYC).", "r²SCAN+rVV10, PBEsol, LDA, RPBE, TASK band edges of the film's bulk crystal in VASP (4 atoms): 22 s on 32 vCPUs (AMD EPYC).", "HSE06 band edges of the film's bulk crystal in VASP (4 atoms): 49 s on 32 vCPUs (AMD EPYC).", "r²SCAN+rVV10 Berry phases and PBEsol optical permittivity of the film's bulk crystal in VASP (4 atoms): 206 s on 32 vCPUs (Intel Xeon).", "r²SCAN+rVV10 relaxation of an electrode's bulk crystal in VASP (2 atoms): 181 s on 16 vCPUs (AMD EPYC).", "search for an interface's structure with the learned potential PET-MAD, 2 runs (108 atoms): 525 to 612 s each on 32 vCPUs (AMD EPYC).", "first relaxation of a capacitor with the learned potential PET-MAD, 7 runs (144 to 180 atoms): 17 to 33 s each on 8 vCPUs (AMD EPYC, Intel Xeon).", "r²SCAN+rVV10 relaxation of a capacitor in VASP, with steps from PET-MAD, 7 runs (144 to 180 atoms): 868 to 2,852 s each on 32 vCPUs (AMD EPYC, Intel Xeon).", "r²SCAN+rVV10 single point of a capacitor in VASP, with Bader charges by critic2 (180 atoms): 847 s on 32 vCPUs (AMD EPYC).", "PBEsol, LDA, RPBE single points of a capacitor in VASP (180 atoms): 620 s on 32 vCPUs (AMD EPYC).", "PBEsol single point of a capacitor in VASP (180 atoms): 745 s on 32 vCPUs (Intel Xeon).", "r²SCAN+rVV10 single point of a capacitor with spin in VASP (180 atoms): 1,212 s on 32 vCPUs (AMD EPYC).", "TASK single point of a capacitor in VASP (180 atoms): 459 s on 32 vCPUs (AMD EPYC).", "r²SCAN+rVV10 band edges and Berry phase of a crystal that repeats the film's middle in VASP (4 atoms): 53 s on 32 vCPUs (Intel Xeon)."]}